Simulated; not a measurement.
{"step": "SiI2(CH3)2* → SiI(CH3)2* + I*", "face": "Cu(111)", "about": "Part of a network of reactions for the thermal atomic layer deposition of Cu on itself. The slab was cut from the crystal at rev-vdW-DF2's lattice (a = 3.608 Å), and is 6.2 Å thick, with its lowest 50% of atoms held. In rev-vdW-DF2's tests of this slab with Cl, CO and an adatom, a finer k-mesh than the energies' moved an energy of adsorption by up to 0.02 eV (1.4%), a wider cell (where the site was the same) by 0.03 eV (2.2%), and more held layers by 0.04 eV (3.0%), where the percentages are of those energies' mean size.", "method": "Plane-wave PAW DFT in our DFT code. rev-vdW-DF2 made the structures and vibrations, from starts that learned potentials proposed, and r²SCAN+rVV10, optB88-vdW and RPBE are single points on those structures. optB88-vdW is close kin to rev-vdW-DF2, so their agreement shows little, and RPBE has no dispersion, so it binds large fragments too weakly. A star marks what is adsorbed. Each fragment is alone in its cell on a clean face, where a film that grows is crowded and rough. Energies are electronic, with no zero-point energy unless they say so. The slab is Cu64, with its lowest 32 atoms held, in a cell of 0.90 nm² by 25 Å, with a dipole correction. Its k-mesh is 2×2 shifted for structures and 4×4 shifted for energies, which are extrapolated from a Gaussian smearing of 0.2 eV. Each energy had a search for lower electronic states. rev-vdW-DF2's also tested for a magnet, and the other methods have spin only where it found one. Wavenumbers are with the slab held still, so by the reduced mass the stretch of a bond to one of its atoms is too low, by up to about half where that atom is much the lighter. Reactants and products are each at their lowest found, and apart, from runs that aren't among those timed here. For a metal complex that any cycle doses, a whole silane, H2, O2, O3 and N2O, that is only among the forms in which it lands from the gas. Free molecules and solids were relaxed in rev-vdW-DF2 too, in cells and meshes of their own, and each method has one cutoff for them and the slab. Atoms count as bonded within 1.22 times the sum of their covalent radii plus 0.1 Å, and hollows of different stacking aren't told apart.", "search": "The learned potential PET-MAD began 18 scans and 40 guesses with the bonds half made, and refined the lowest, which it also tried at 24 other places. Another learned potential climbed from 32 copies of the lowest tops. DFT tried 4 of the lowest paths, and a lower one may exist. Moves between sites and conformers are taken to be faster than the step. One calculator jumped between all these structures, which is the likely cause of any warning on its trajectory's energy.", "known_errors": ["Against 15 barriers of small molecules on Ru, Rh, Ir and NiAl, derived from measurements (three are those of functionals that match molecular beams, one of them RPBE), the mean absolute error was 0.41 eV (46% of the mean size) in rev-vdW-DF2, 0.50 (55%) in r²SCAN+rVV10, 0.35 (39%) in optB88-vdW and 0.16 (18%) in RPBE. On average rev-vdW-DF2 put the 7 from the gas 0.56 eV (77%) too low, the 5 splittings on the surface 0.29 eV (31%) too low and the 3 recombinations 0.28 eV (22%) too high. In rev-vdW-DF2, 29 differences between them of over 0.2 eV (0.87 on average) were 58% off, and 86% had the right sign. So rev-vdW-DF2 missed our pass mark (0.2 eV and 25%, with differences under 50% off and 85% right in sign). RPBE met it. Trends between faces are barely tested. No measured case had a halogen, a precursor or a large ligand, or was on Mo or a silicide.", "A random 162 steps were searched again on PET-MAD alone, about three times as hard and from another seed. In rev-vdW-DF2 its top was over 0.1 eV lower (about 14% of a typical barrier) in 24, and that much higher in 11. Only 10 of the lower ones were converged saddles that lead to the products, and those were at most 0.5 eV lower.", "As a test of the program alone, VASP made r²SCAN+rVV10 single points on the same structures for 1099 steps of smaller fragments without spin. Its barriers differed from our DFT code's by a mean 0.004 eV (0.6% of their mean size), and by at most 0.03."], "outcome": "The top is a saddle that was converged on DFT's forces, with a negative curvature along its mode. DFT relaxations from its two sides gave the structures before and after it. Those could stop at 0.05 eV/Å, so either may be a shelf and no true minimum.", "top_above_the_reactants_eV": {"rev-vdW-DF2": 0.44, "r²SCAN+rVV10": 0.42, "optB88-vdW": 0.48, "RPBE": 0.66, "range": "0.24 eV, 48% of their mean size (0.06 eV without RPBE)"}, "top_above_the_free_molecule_eV": {"rev-vdW-DF2": -0.32, "r²SCAN+rVV10": -0.56, "optB88-vdW": -0.37, "RPBE": 1.09, "range": "1.65 eV, 282% of their mean size (0.24 eV without RPBE)", "signs": "differ, but only by RPBE's"}, "reaction_energy_eV": {"rev-vdW-DF2": -1.29, "r²SCAN+rVV10": -1.66, "optB88-vdW": -1.16, "RPBE": -0.89, "range": "0.77 eV, 62% of their mean size (0.50 eV without RPBE)", "signs": "agree"}, "rates": {"about": "By transition-state theory, at kT/h over the highest in free energy of the top and the two sides, with no tunnelling, diffusion or count of equivalent paths. Where two fragments meet, a constant is per site, and is to be multiplied by both coverages. The adsorbate's atoms vibrate harmonically on a rigid slab, with imaginary modes and those under 50 cm⁻¹ raised to that, which understates the entropy of what is loosely bound.", "°C": [200, 300, 400], "forward": {"rev-vdW-DF2_zero_point_change_to_the_top_eV": -0.03, "rev-vdW-DF2_prefactor_over_the_top_at_300_°C_per_s": "5.2e+12", "log10_rate_constant_per_s": {"rev-vdW-DF2": [8.3, 9.1, 9.7], "r²SCAN+rVV10": [8.4, 9.2, 9.8], "optB88-vdW": [7.8, 8.7, 9.3], "RPBE": [5.9, 7.1, 8.0], "range": [2.5, 2.1, 1.8], "range_without_RPBE": [0.6, 0.5, 0.5]}}, "backward": {"rev-vdW-DF2_zero_point_change_to_the_top_eV": 0.0, "rev-vdW-DF2_prefactor_over_the_top_at_300_°C_per_s": "2.7e+12", "log10_rate_constant_per_s": {"rev-vdW-DF2": [-5.9, -2.7, -0.5], "r²SCAN+rVV10": [-9.7, -5.9, -3.1], "optB88-vdW": [-5.0, -2.0, 0.2], "RPBE": [-4.1, -1.2, 0.8], "range": [5.6, 4.7, 3.9], "range_without_RPBE": [4.7, 3.9, 3.3]}}, "from_the_gas": {"about": "Of an ideal gas that is trapped at every collision, and then either leaves or takes this step, on 15 sites a nm².", "collisions_per_site_and_s_at_10_Pa": [4600.0, 4200.0, 3800.0], "log10_chance_per_collision": {"rev-vdW-DF2": [-1.1, -1.5, -1.8], "r²SCAN+rVV10": [0.0, -0.1, -0.2], "optB88-vdW": [-0.6, -1.0, -1.4], "RPBE": [-16.1, -13.9, -12.3], "range": [16.1, 13.8, 12.1], "range_without_RPBE": [1.1, 1.4, 1.6]}}}, "in_rev-vdW-DF2": {"apart": {"SiI2(CH3)2*": "I to 1 Cu (×2)", "SiI(CH3)2*": "Si to 3 Cu; I to 3 Cu", "I*": "I to 3 Cu"}, "along_the_path": {"before": {"eV_against_the_top_on_the_structures_mesh": -0.42, "parting_Si5–I11_Å": 2.5, "bonded": "I to 1 Cu (×2)"}, "top": {"eV_against_the_top_on_the_structures_mesh": 0.0, "parting_Si5–I11_Å": 2.65, "bonded": "I to 2 Cu (×2)"}, "after": {"eV_against_the_top_on_the_structures_mesh": -1.67, "parting_Si5–I11_Å": 4.21, "bonded": "Si to 2 Cu; I to 3 Cu (×2)"}}, "at_the_top": {"bonds_to_the_slab_Å": {"I10–Cu(s)": [2.79, 2.9], "I11–Cu(s)": [2.82, 2.87]}, "own_bonds_Å": {"C1–Si5": 1.88, "Si5–C6": 1.89, "Si5–I10": 2.67, "Si5–I11": 2.65}, "bader_charge_e": -0.02, "bader_charges_e": {"C1": -0.73, "Si5": 1.86, "C6": -0.7, "I10": -0.31, "I11": -0.3}, "work_function_eV": {"clean": 5.02, "with_it": 3.77}, "d_band_centre_of_the_bonded_atoms_when_clean_eV": -2.44, "largest_move_of_a_slab_atom_Å": 0.04, "wavenumbers_cm-1": "98i 17 18 22 27 49 64 87 116 128 133 163 208 229 255 621 673 728 740 765 822 1217 1228 1376 1381 1394 1405 2916 2933 2996 3010 3012 3032", "structure_Å": "C1 0.00 0.00 3.40; H2 0.19 0.69 2.57; H3 -1.07 -0.24 3.40; H4 0.26 0.50 4.35; Si5 1.02 -1.57 3.26; C6 1.45 -2.22 4.97; H7 2.02 -1.46 5.52; H8 2.05 -3.14 4.92; H9 0.52 -2.43 5.53; I10 -0.52 -3.63 2.52; I11 3.45 -0.83 2.51; Cu(s) -1.94 -3.97 0.02; Cu(s) 0.64 -3.98 0.01; Cu(s) 4.47 -1.77 0.00; Cu(s) 3.17 0.47 0.02"}}, "notes": ["SiI2(CH3)2* is taken as it lands from the gas, with no full bond from its Si to the slab. A form with one may be much lower, and may be the one in which it lands on another face.", "In RPBE the reactant lies above the free molecule at this structure, so that method's rates here mean little."], "run_times": ["a search for a fragment's poses with the learned potential PET-MAD (75 atoms): 669 s on 16 vCPUs (AMD EPYC).", "a search for a step's saddles with the learned potential PET-MAD (75 atoms): 1,323 s on 16 vCPUs (AMD EPYC).", "rev-vdW-DF2 search for a saddle and its ends in our DFT code, with the learned potential PET-MAD choosing the steps, 2 runs (75 atoms): 719 to 836 s each on 16 vCPUs (AMD EPYC, Intel Xeon).", "rev-vdW-DF2 relaxation of a slab in our DFT code (64 atoms): 33 s on 16 vCPUs (AMD EPYC).", "rev-vdW-DF2 single point on a slab in our DFT code, with a search for lower electronic states, 3 runs (64 to 75 atoms): 22 to 869 s each on 16 vCPUs (AMD EPYC).", "r²SCAN+rVV10 single point on a slab in our DFT code, with a search for lower electronic states, 2 runs (64 to 75 atoms): 210 to 438 s each on 16 vCPUs (AMD EPYC, Intel Xeon).", "optB88-vdW single point on a slab in our DFT code, with a search for lower electronic states, 2 runs (64 to 75 atoms): 73 to 151 s each on 16 vCPUs (Intel Xeon).", "RPBE single point on a slab in our DFT code, with a search for lower electronic states, 2 runs (64 to 75 atoms): 50 to 64 s each on 16 vCPUs (AMD EPYC, Intel Xeon).", "searches for saddles and their ends with a learned potential, and not DFT (75 atoms): 15 s on one shared H100.", "rev-vdW-DF2 force constants of an adsorbate by finite differences in our DFT code, 2 runs (75 atoms): 523 to 3,327 s each on 16 vCPUs (AMD EPYC, Intel Xeon)."]}